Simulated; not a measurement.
{"formula": "YZn", "space_group": "Pm-3m", "property": "surface energy and work function", "of": {"face": "(1 0 0)", "terminations": ["Zn, with Y at 1.78 Å beneath it as cut", "Y, with Zn at 1.78 Å beneath it as cut"]}, "method": {"name": "r²SCAN on a slab", "program": "dft", "known_error": "In our r²SCAN tests, work functions were 0.2 eV too low on average and up to 0.7 (37 faces of 16 crystals), and five elements' mean surface energies within 21% of measurement; compounds' are untested."}, "notes": ["The surface stress is rough: in our test on one face of a metal, it went from 0.8 to 1.9 N/m with the mesh and the thickness.", "The cut breaks 31.5 Y–Zn (3.09 Å) and 7.9 Y–Y (3.57 Å) bonds per nm², for the two new faces together.", "The slab's two sides differ, so its energy and stress are their means, and any pair of numbers is in the order of the terminations.", "The slab is bare and stoichiometric. A learned potential (PET-OMat) chose its cut and starting positions, from which r²SCAN relaxed it, with its middle held. A reconstruction may have been missed, and no other thickness was tried."], "structure": {"cell": {"a": 3.566}, "sites": [["Y", "1a", 0, 0, 0], ["Zn", "1b", 0.5, 0.5, 0.5]], "relaxed_in": "r²SCAN", "starting_structure": "a measured one from the Crystallography Open Database", "slab": {"atoms": 8, "thickness_A": 14.3, "surface_cell": {"a": 3.57, "b": 3.57, "gamma": 90.0}}}, "values": {"mean_surface_energy_J_per_m2": 1.4, "work_function_eV": [4.26, 3.1], "mean_tensile_surface_stress_averaged_over_directions_N_per_m": 0.9, "outer_atoms_move_out_from_slab_middle_A": [{"Zn": -0.06}, {"Y": -0.12}]}, "ground_state": {"method": "r²SCAN", "program": "dft", "energy_above_hull_meV_per_atom": 0, "magnetic_order": "none"}, "run_times": {"this_property": ["The learned potential PET-OMat, first guess at the structure, which DFT may not use (2 atoms): 10 s on 4 vCPUs (AMD EPYC).", "The learned potential PET-OMat, screening and relaxations of candidate slabs, 3 runs (at most 112 atoms): from 15 s (1 face) to 38 s (7 faces) on 16 vCPUs, summing to 70 s.", "r²SCAN relaxation in a fixed cell, 3 runs (cell with vacuum): from 16 s (16 atoms, 64 k-points, 4 steps) to 52 s (32 atoms, 40 k-points, 5 steps) on 16 vCPUs (AMD EPYC), summing to 85 s.", "r²SCAN relaxation in a fixed cell (8 atoms, 121 k-points, cell with vacuum, 4 steps): 16 s on 4 vCPUs (AMD EPYC).", "r²SCAN single point, 3 runs (cell with vacuum): from 13 s (12 atoms, 176 k-points) to 32 s (32 atoms, 77 k-points) on 16 vCPUs (AMD EPYC), summing to 62 s.", "r²SCAN single point, 5 runs: from 11 s (2 atoms, 4,864 k-points) to 30 s (4 atoms, 2,464 k-points) on 4 vCPUs (AMD EPYC), summing to 94 s.", "Together these used 66 vCPU-minutes.", "These runs were for 4 cuts of its faces together."]}}